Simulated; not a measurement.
{"formula": "Zn3MnF8", "space_group": "Cm", "property": "electric field gradients and quadrupole couplings", "method": {"name": "r²SCAN+U (U = 1.7 eV on Mn)", "program": "dft", "known_error": "In our tests on 74 crystals, none a known magnet or with a U, 83 quadrupole couplings lay typically 10% from the measured ones, but small ones can be far off, and in four salts with nearly degenerate d orbitals Fe's Mössbauer splittings were mostly 1.6 to 3 times too large."}, "notes": ["The gradients are for atoms at rest. Vzz is the tensor's principal value of largest size. A coupling is the size of eQVzz/h, for the isotope's tabulated quadrupole moment Q (Stone, IAEA, INDC(NDS)-0833, 2021). A site's number counts its element's sites in the structure's order.", "The gradients are those of the magnetic state, whose order, uneven filling of the orbitals or slight distortion can give a site a gradient or an asymmetry that the structure's symmetry forbids. Where it makes a site's atoms differ, the largest is given. An NQR line leaves out the hyperfine field of that order, which would split it.", "The remaining notes are on the crystal's structure and ground state.", "In our tests on five chlorides and bromides, the gap in r²SCAN with a U was up to 1.5 eV too narrow. We have tested no fluoride, whose gap may be several eV too narrow.", "r²SCAN+U can choose the wrong magnetic order, or give one to a crystal that really has none."], "caution": "Some of these results are doubtful; see the notes after them.", "structure": {"cell": {"a": 12.852, "b": 3.978, "c": 6.709, "beta": 104.51}, "sites": [["Zn", "2a", 0, 0, 0], ["Zn", "2a", 0.1059, 0, 0.5871], ["Zn", "2a", 0.2987, 0, 0.985], ["Mn", "2a", 0.4053, 0, 0.569], ["F", "2a", 0.0502, 0, 0.2924], ["F", "2a", 0.1366, 0, 0.9122], ["F", "2a", 0.264, 0, 0.6688], ["F", "2a", 0.3263, 0, 0.2761], ["F", "2a", 0.464, 0, 0.9376], ["F", "2a", 0.5753, 0, 0.5931], ["F", "2a", 0.8373, 0, 0.9783], ["F", "2a", 0.9462, 0, 0.6495]], "relaxed_in": "r²SCAN+U (U = 1.7 eV on Mn)", "starting_structure": "a calculated one from the Alexandria database"}, "values": {"sites": {"Zn1": {"Vzz_1e21_V_per_m2": 2.04, "asymmetry": 0.27, "isotope": "67Zn", "quadrupole_coupling_size_MHz": 6.01, "highest_NQR_line_MHz": 1.78}, "Zn2": {"Vzz_1e21_V_per_m2": 2.89, "asymmetry": 0.98, "isotope": "67Zn", "quadrupole_coupling_size_MHz": 8.51, "highest_NQR_line_MHz": 2.26}, "Zn3": {"Vzz_1e21_V_per_m2": -4.22, "asymmetry": 0.47, "isotope": "67Zn", "quadrupole_coupling_size_MHz": 12.4, "highest_NQR_line_MHz": 3.59}, "Mn": {"Vzz_1e21_V_per_m2": -2.16, "asymmetry": 0.14, "Vzz_axis": "at 27° to its shortest bond (to F)", "isotope": "55Mn", "quadrupole_coupling_size_MHz": 17.3, "highest_NQR_line_MHz": 5.16}, "F1": {"Vzz_1e21_V_per_m2": 13.4, "asymmetry": 0.07}, "F2": {"Vzz_1e21_V_per_m2": -7.95, "asymmetry": 0.99}, "F3": {"Vzz_1e21_V_per_m2": -7.42, "asymmetry": 0.61}, "F4": {"Vzz_1e21_V_per_m2": 10.6, "asymmetry": 0.1}, "F5": {"Vzz_1e21_V_per_m2": 5.5, "asymmetry": 0.17}, "F6": {"Vzz_1e21_V_per_m2": -8.01, "asymmetry": 0.97}, "F7": {"Vzz_1e21_V_per_m2": -8.55, "asymmetry": 0.51}, "F8": {"Vzz_1e21_V_per_m2": 2.74, "asymmetry": 0.32}}}, "ground_state": {"method": "r²SCAN+U", "program": "dft", "energy_above_hull_meV_per_atom": 69, "magnetic_order": "antiferromagnetic"}, "notes_on_the_results": {"notes": ["By Löwdin's projections, Mn's d orbitals hold 5.19 electrons, and dxy + dx²−y² − (dxz + dyz)/2 − dz² is −0.01, with z along the axis of Vzz. These counts move charge from anions to cations, so they compare only between sites with like neighbours, and to about 0.03 electron. A positive imbalance makes Vzz more positive, but uneven p orbitals, which aren't counted, often outweigh it.", "Where the asymmetry is near 1, Vzz's sign and axis say little."]}, "run_times": {"this_property": ["r²SCAN+U single point with electric field gradients (24 atoms, 144 k-points, spin-polarised): 82 s on 16 vCPUs (AMD EPYC).", "r²SCAN+U single point (24 atoms, 144 k-points, spin-polarised): 2.1 min on 16 vCPUs (AMD EPYC).", "Together these used 55 vCPU-minutes."]}}